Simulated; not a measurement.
{"formula": "YZn9In2", "space_group": "R-3m", "property": "orbital make-up of the electronic states", "method": {"name": "r²SCAN, with Löwdin's projections of the states", "program": "our DFT code", "known_error": "In our tests on 61 crystals, our DFT code and VASP agreed within 0.05 eV on a centre and 1 point on a share nine times in ten, but another choice of orbitals often changes a share by 10 to 60% of itself, and typically moves a centre by 0.1 eV, or by 0.3 for an early metal's d and 0.7 for a metal's p."}, "notes": ["Our DFT code projects the states on free atoms' orbitals, made orthogonal by Löwdin's method, and our own script averages over energy, so counts and shares are approximate.", "A shell's centre is the mean energy of the middle 80% of its filled states, over all its element's atoms, and its marks are the means around their 10% and 90% points. Its count includes its share of the bonds, so a formally empty shell has one too.", "In our tests against measurement (in arXiv:1505.05245 and arXiv:2007.11150), r²SCAN put the d states of Zn and Cd 1.6 to 3.2 eV too high.", "Energies are from the Fermi level, and states are counted down to −17 eV. A shell may have gaps between its marks, so its centre is a mean and needn't be a level. Weight in a distant band can pull a mark far out, and the centre too.", "Densities of states are of both spins, and are converged to about 5%, except beside narrow peaks and in dips. Those at the Fermi level are averaged over about 0.1 eV, so beside a steep edge they take in its tail.", "The d shell of Y is wide enough to take in part of the neighbours' states, so its weight in the filled states and at the Fermi level can be too high.", "These states are calculated without spin–orbit coupling, which would split In 5p."], "caution": "Some of these results are doubtful; see the notes after them.", "structure": {"cell": {"a": 5.355, "c": 24.735}, "sites": [["Y", "3a", 0, 0, 0], ["Zn", "3b", 0, 0, 0.5], ["Zn", "6c", 0, 0, 0.3319], ["Zn", "18h", 0.1658, 0.8342, 0.25], ["In", "6c", 0, 0, 0.1384]], "relaxed_in": "r²SCAN", "starting_structure": "a calculated one from the Alexandria database"}, "values": {"filled_shells": {"Y 4d": {"electrons_per_atom": 2.8, "centre_eV": -2.64, "lower_mark_eV": -7.2, "upper_mark_eV": -0.4}, "Zn 3d": {"electrons_per_atom": 10.0, "centre_eV": -8.07, "lower_mark_eV": -8.7, "upper_mark_eV": -7.5}, "In 5s": {"electrons_per_atom": 1.5, "centre_eV": -5.5, "lower_mark_eV": -9.2, "upper_mark_eV": -1.1}, "In 5p": {"electrons_per_atom": 2.9, "centre_eV": -3.83, "lower_mark_eV": -8.4, "upper_mark_eV": -0.9}}, "states_at_the_fermi_level_per_eV_per_atom": 0.3, "mean_states_per_eV_per_atom_in_ranges_from_the_fermi_level": {"−1.5 to 0 eV": 0.28, "−0.3 to 0 eV": 0.31, "0 to 0.3 eV": 0.34, "0 to 1.5 eV": 0.38}, "shares_at_the_fermi_level_percent": {"Y 4d": 23, "In 5p": 13, "In 5s": 8, "Zn 3d": 2, "the rest": 55}, "states_at_the_fermi_level_per_eV_per_atom_of_its_element": {"Y 4d": 0.82, "Zn 3d": 0.008, "In 5s": 0.14, "In 5p": 0.23}}, "ground_state": {"method": "r²SCAN", "program": "our DFT code", "energy_above_hull_meV_per_atom": 101, "magnetic_order": "none"}, "notes_on_the_results": {"notes": ["Within 1.5 eV of the Fermi level the density of states, per eV and atom and averaged over about 0.1 eV, is highest (0.43) at +0.40 eV. Within 1.5 eV of the Fermi level it is lowest (0.22) at −1.30 eV.", "The rest of the states lies in shells that aren't named, such as most elements' outer s, or in no orbital, as between the atoms. At the Fermi level it is so large that the named shells are a poor description. Most metals' empty p shells aren't projected on, so their neighbours' counts and shares take in part of that weight."]}, "run_times": {"this_property": ["Our DFT code, r²SCAN single point with density of states (12 atoms, 8×8×8 k-mesh, 15×15×15 k-mesh for the density of states): 37 s on 16 vCPUs (AMD EPYC)."]}}